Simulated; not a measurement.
{"material": "Cmcm TiSi₂(010) on C2/m CuAl(11-2)", "family": "joints between two conductors", "design": {"substrate": "CuAl", "film": "TiSi2 Cmcm", "fit": 1}, "method": "One abrupt interface between two stoichiometric slabs in vacuum, at 0 K, with the film strained to the substrate. Indices are on the axes of each space group's standard setting. Each crystal was relaxed beforehand in r²SCAN+rVV10 in VASP. The learned potential PET-MAD ranked its faces and endings, and with D3 chose the arrangement, and but for magnetic metals and some other magnets set the film's thinning and inner displacements and each slab's far face, which DFT holds as they are. r²SCAN+rVV10 in our DFT code (PAW, 480 eV, dipole correction) relaxed up to 6 Å on each side of the interface, and the same atoms of each slab alone, for up to three pairs of endings. The values are those of the pair with the highest work of separation less the cost of its two cuts, which is the potential's less what the bare slabs gain in DFT.", "check_against_measurements": {"summary": "The works were compared with published values for 30 pairs. The 6 pairs of solid elements, whose values rest on estimated surface energies, were 0.27 J/m² off (root mean square), but the 24 of a metal on a carbide, nitride or boride, mostly measured as liquid drops and then raised by 28% (the median by which the solid metals' calculated surface energies exceed their liquids' measured surface tensions), were 1.3 J/m² too high on average, and their differences hardly beat predicting none (1.15 against 1.26 J/m²). The work functions of 41 faces, nearly all of elements, were 0.31 eV off, and 0.11 eV too low on average. Works between other compounds, and the distance, are unchecked. About a fifth of the library was added after this comparison: most of its magnets, ordered alloys and semimetals, every crystal of over 24 atoms, and those with Pr, Nd or a noble gas.", "properties": {"work of separation": {"bar": "missed, with an error in a change of 1.18 J/m², against a bar of 0.45 and 1.44 for predicting no change", "least_change_taken_as_resolved": "1.45 J/m²"}, "contact potential": {"bar": "missed, with an error in a change of 0.41 eV, against a bar of 0.30 and 0.82 for predicting no change", "least_change_taken_as_resolved": "0.45 eV"}}}, "warnings": ["Nothing tests how far the two crystals would react in time, or whether this interface could be grown. Other faces, endings or oxygen contents can give very different values."], "caution": "Some of these results are doubtful; see the notes after them.", "substrate": {"formula": "CuAl", "space_group": "C2/m", "lattice_lengths_A": [11.932, 4.062, 6.834], "face": "(11-2)", "cells_in_the_ending": 1, "outer_planes_before_relaxing": "Cu, CuAl at 0.6 Å, CuAl₂ at 1.1 Å, CuAl at 1.5 Å", "on_the_relaxed_bare_face": "each element's outermost atom lies at a depth of 0.0 Å for Cu and 0.5 Å for Al", "bare_work_function_eV": 4.37}, "film": {"formula": "TiSi2", "space_group": "Cmcm", "lattice_lengths_A": [3.522, 13.501, 3.563], "face": "(010)", "cells_in_the_ending": 1, "outer_planes_before_relaxing": "Ti, Si at 0.6 Å, Si at 2.2 Å, Ti at 2.8 Å", "on_the_relaxed_bare_face": "each element's outermost atom lies at a depth of 0.0 Å for Si and 0.8 Å for Ti", "note": "The lattice lengths are the unstrained crystal's, and the bare levels the strained film's.", "bare_work_function_eV": 4.18}, "fit": "9 cells of TiSi₂(010) on 2 of CuAl(11-2), with [001] along [111], in 107.6 Å² and 208 atoms; the film is strained by +0.1% and −4.9% in the plane and +1.7% along its normal", "values": {"work_of_separation_J_per_m2": 2.81, "shortest_distance_across_A": 2.27, "contact_potential_eV": -0.19}, "standard_errors": {}, "definitions": {"work_of_separation_J_per_m2": "The energy to part the interface into two relaxed slabs, with the film still strained.", "shortest_distance_across_A": "The shortest distance between an atom of the substrate and one of the film.", "contact_potential_eV": "The film's work function less the substrate's, on the bare faces that join."}, "search": ["the learned potential PET-MAD, with D3's dispersion, relaxed 72 placings of 9 pairs of endings, and has a work of separation of 3.13 J/m² for this one", "CuAl ends, before relaxing and in one cell of its face, in Cu, CuAl at 0.6 Å, CuAl₂ at 1.1 Å, CuAl at 1.5 Å", "TiSi₂ ends, before relaxing and in one cell of its face, in Ti, Si at 0.6 Å, Si at 2.2 Å, Ti at 2.8 Å"], "other_endings": ["in the same DFT with TiSi₂ ending in Si, Ti at 0.6 Å, Si₂ at 2.6 Å, which ranks 0.11 J/m² behind: contact potential −0.10 eV and work of separation 2.47 J/m², with a bare work function of 4.27 eV for TiSi₂ and Si–Cu nearest across (its joined cell's furthest atom, of Si, moved 0.76 Å)", "in the same DFT with CuAl ending in CuAl, CuAl₂ at 0.6 Å, CuAl at 0.9 Å, CuAl at 1.4 Å, which ranks 0.15 J/m² behind: contact potential −0.21 eV and work of separation 2.66 J/m², with a bare work function of 4.39 eV for CuAl and Si–Cu nearest across (its joined cell's furthest atom, of Si, moved 1.15 Å; less sure, for a rearranged bare slab)"], "bonding": "shortest distance across 2.27 Å (Si–Cu, the film's atom first); contacts within 1.17 times their covalent radii and 0.7 Å of both atoms' shortest: Si–Cu 6.5 per nm² at 2.27–2.59 Å, Ti–Cu 12.1 per nm² at 2.46–2.98 Å, Si–Al 3.7 per nm² at 2.57–2.67 Å, Ti–Al 12.1 per nm² at 2.73–3.04 Å", "structure": {"cell_A": [[-6.292, 8.536, 0.0], [-6.312, -8.536, 0.0], [0.0, 0.0, 38.4]], "symbols": "Cu Al Al Cu Al Cu Al Al Cu Cu Cu Al Al Cu Al Cu Al Al Cu Cu Cu Al Al Cu Al Cu Al Al Cu Cu Cu Al Al Cu Al Cu Al Al Cu Cu Cu Al Al Cu Al Cu Al Al Cu Cu Cu Al Al Cu Al Cu Al Al Cu Cu Cu Al Al Cu Al Cu Al Al Cu Cu Cu Al Al Cu Al Cu Al Al Cu Cu Cu Al Al Cu Al Cu Al Al Cu Cu Cu Al Al Cu Al Cu Al Al Cu Cu Si Si Ti Si Si Ti Si Si Ti Si Si Ti Si Si Ti Si Si Ti Si Si Ti Si Si Ti Si Si Ti Si Si Ti Si Si Ti Si Si Ti Si Si Ti Si Si Ti Si Si Ti Si Si Ti Si Si Ti Si Si Ti Si Si Ti Si Si Ti Si Si Ti Si Si Ti Si Si Ti Si Si Ti Si Si Ti Si Si Ti Si Si Ti Si Si Ti Si Si Ti Si Si Ti Si Si Ti Si Si Ti Si Si Ti Si Si Ti Si Si Ti Si Si Ti", "substrate_atoms": 100, "positions_from_the_learned_potential_A": [[-4.44, 1.14, 6.84], [-11.36, -1.17, 7.18], [-4.59, 3.49, 7.22], [-9.41, -2.8, 7.28], [-8.85, -0.25, 7.17], [-2.36, 2.25, 7.55], [-7.32, -4.21, 7.63], [-6.53, -7.5, 7.97], [-7.28, -1.73, 8.11], [-5.26, 5.39, 8.59], [-3.18, 4.08, 9.22], [-3.94, 1.5, 9.31], [-9.51, -1.95, 9.58], [-1.81, 0.14, 9.72], [-7.73, -5.89, 9.88], [-7.3, -3.39, 10.09], [-5.92, 7.29, 10.14], [-5.18, 3.74, 10.54], [-5.97, 1.22, 10.63], [-10.22, -0.19, 11.17], [-8.18, -1.56, 11.69], [-8.98, -4.08, 11.72], [-1.9, 0.92, 12.11], [-6.85, -5.49, 12.23], [-6.42, -2.98, 12.4], [-5.98, 8.07, 12.56], [-4.63, 1.66, 12.68], [-10.16, -1.88, 13.07], [-4.63, 4.14, 13.1], [-2.6, 2.78, 13.6], [-6.88, -7.18, 14.19], [-7.65, -1.22, 14.26], [-6.9, -4.71, 14.65], [-5.52, 5.98, 14.74], [-11.43, -0.08, 14.92], [-4.74, 2.45, 15.03], [-9.62, -4.0, 15.18], [-2.72, 0.95, 15.24], [-9.67, -1.55, 15.57], [-7.63, -2.92, 16.26], [-5.5, 4.27, 16.7], [-6.18, -6.69, 16.68], [-5.36, 6.74, 17.26], [-4.12, 0.14, 17.37], [-3.79, 2.67, 17.34], [-9.64, -3.41, 17.62], [-8.6, -1.08, 17.69], [-7.72, -4.91, 17.93], [-1.91, 1.21, 17.46], [-6.5, 0.0, 18.38], [-10.74, 1.14, 6.84], [-5.06, -1.17, 7.18], [-4.6, -5.05, 7.22], [-3.1, -2.8, 7.28], [-2.55, -0.25, 7.17], [-8.66, 2.25, 7.55], [-7.31, 4.32, 7.63], [-6.52, 1.04, 7.97], [-7.27, 6.81, 8.11], [-5.27, -3.15, 8.59], [-9.49, 4.08, 9.22], [-10.24, 1.5, 9.31], [-3.21, -1.95, 9.58], [-8.12, 0.14, 9.72], [-7.72, 2.65, 9.88], [-7.29, 5.14, 10.09], [-5.93, -1.25, 10.14], [-5.19, -4.8, 10.54], [-5.98, -7.31, 10.63], [-3.92, -0.19, 11.17], [-1.88, -1.56, 11.69], [-8.97, 4.46, 11.72], [-8.2, 0.92, 12.11], [-6.84, 3.05, 12.23], [-6.41, 5.56, 12.4], [-5.99, -0.47, 12.56], [-10.93, 1.66, 12.68], [-3.86, -1.88, 13.07], [-4.64, -4.39, 13.1], [-8.89, 2.77, 13.63], [-6.85, 1.35, 14.17], [-1.34, -1.21, 14.23], [-6.9, 3.86, 14.65], [-5.54, -2.59, 14.76], [-5.17, -0.11, 14.98], [-4.63, -6.09, 15.03], [-3.29, -3.97, 15.2], [-8.87, 1.01, 15.43], [-3.3, -1.49, 15.63], [-7.53, 5.72, 16.2], [-5.56, -4.31, 16.75], [-6.34, 1.82, 16.75], [-5.62, -1.83, 17.16], [-10.49, 0.46, 17.12], [-10.12, 2.93, 17.85], [-3.42, -3.14, 17.51], [-2.0, -1.25, 18.06], [-7.57, 4.0, 18.0], [-8.38, 1.37, 17.85], [-6.25, -8.35, 18.43], [-6.02, 0.51, 31.56], [-8.48, 0.99, 31.54], [-7.42, -0.44, 29.5], [-7.07, 1.93, 28.93], [-8.82, -1.39, 27.33], [-8.47, 0.98, 26.67], [-7.42, -0.44, 24.72], [-7.08, 1.93, 24.66], [-6.05, 0.46, 22.73], [-8.49, 0.99, 22.05], [-7.36, -0.43, 20.54], [-9.9, 0.12, 19.86], [-8.12, 3.36, 31.56], [-4.28, -4.7, 31.54], [-9.52, 2.41, 29.5], [-2.88, -3.76, 28.93], [-10.92, 1.46, 27.33], [-4.28, -4.71, 26.67], [-9.53, 2.41, 24.7], [-2.88, -3.75, 24.66], [-8.14, 3.35, 22.71], [-4.43, -4.6, 21.89], [-9.58, 2.43, 20.49], [-5.76, -5.73, 19.85], [-3.92, -2.34, 31.56], [-6.38, -1.86, 31.54], [-5.33, -3.28, 29.5], [-4.97, -0.91, 28.93], [-6.73, -4.23, 27.33], [-6.37, -1.86, 26.67], [-5.33, -3.28, 24.7], [-4.97, -0.91, 24.67], [-3.89, -2.3, 22.73], [-6.25, -1.99, 21.84], [-5.19, -3.45, 19.12], [-7.64, -2.78, 19.7], [-8.82, -1.39, 31.56], [-11.28, -0.91, 31.54], [-10.23, -2.33, 29.5], [-9.87, 0.04, 28.93], [-5.31, 5.25, 27.33], [-11.27, -0.91, 26.67], [-10.21, -2.33, 24.7], [-9.87, 0.04, 24.66], [-8.75, -1.39, 22.71], [-11.14, -1.02, 21.93], [-10.16, -2.31, 19.71], [-6.32, 6.64, 20.02], [-10.92, 1.46, 31.56], [-7.09, -6.6, 31.54], [-6.03, -8.03, 29.5], [-5.68, -5.65, 28.93], [-1.12, -0.44, 27.33], [-7.08, -6.6, 26.67], [-6.03, -8.03, 24.71], [-5.69, -5.65, 24.66], [-10.93, 1.46, 22.71], [-7.11, -6.58, 22.1], [-6.07, -8.05, 20.65], [-2.28, 0.99, 19.91], [-6.73, -4.23, 31.56], [-9.18, -3.75, 31.54], [-8.13, -5.18, 29.5], [-7.78, -2.81, 28.93], [-3.22, 2.41, 27.33], [-9.18, -3.76, 26.67], [-8.14, -5.17, 24.72], [-7.77, -2.81, 24.67], [-6.8, -4.22, 22.7], [-9.25, -3.63, 21.82], [-8.14, -5.17, 20.51], [-4.31, 3.82, 19.85], [-5.32, 5.25, 31.56], [-7.77, 5.73, 31.54], [-6.72, 4.3, 29.5], [-6.36, 6.67, 28.93], [-8.12, 3.35, 27.33], [-7.77, 5.73, 26.67], [-6.72, 4.29, 24.71], [-6.35, 6.67, 24.67], [-5.3, 5.2, 22.73], [-7.72, 5.71, 22.17], [-6.71, 4.32, 20.53], [-2.86, -3.74, 20.06], [-1.12, -0.44, 31.56], [-3.58, 0.04, 31.54], [-2.52, -1.39, 29.5], [-2.17, 0.98, 28.93], [-3.92, -2.34, 27.33], [-3.57, 0.04, 26.67], [-2.51, -1.38, 24.72], [-2.17, 1.0, 24.67], [-1.12, -0.43, 22.73], [-3.66, 0.16, 21.91], [-2.45, -1.39, 20.63], [-4.8, -1.1, 19.9], [-3.22, 2.41, 31.56], [-5.67, 2.88, 31.54], [-4.62, 1.46, 29.5], [-4.27, 3.83, 28.93], [-6.02, 0.51, 27.33], [-5.67, 2.88, 26.67], [-4.62, 1.46, 24.7], [-4.27, 3.83, 24.67], [-3.21, 2.47, 22.72], [-5.58, 2.76, 21.89], [-4.74, 1.4, 19.38], [-7.13, 2.0, 20.0]], "relaxed_positions_A": [[-4.44, 1.14, 6.84], [-11.36, -1.17, 7.18], [-4.59, 3.49, 7.22], [-9.41, -2.8, 7.28], [-8.85, -0.25, 7.17], [-2.36, 2.25, 7.55], [-7.32, -4.21, 7.63], [-6.53, -7.5, 7.97], [-7.28, -1.73, 8.11], [-5.26, 5.39, 8.59], [-3.18, 4.08, 9.22], [-3.94, 1.5, 9.31], [-9.51, -1.95, 9.58], [-1.81, 0.14, 9.72], [-7.73, -5.89, 9.88], [-7.3, -3.39, 10.09], [-5.92, 7.29, 10.14], [-5.18, 3.74, 10.54], [-5.97, 1.22, 10.63], [-10.22, -0.19, 11.17], [-8.18, -1.56, 11.69], [-8.98, -4.08, 11.72], [-1.9, 0.92, 12.11], [-6.85, -5.49, 12.23], [-6.42, -2.98, 12.4], [-5.98, 8.07, 12.56], [-4.63, 1.66, 12.68], [-10.16, -1.88, 13.07], [-4.63, 4.14, 13.1], [-2.61, 2.77, 13.6], [-6.87, -7.18, 14.17], [-7.66, -1.21, 14.25], [-6.9, -4.71, 14.64], [-5.53, 5.97, 14.78], [-11.42, -0.09, 14.94], [-4.72, 2.44, 15.04], [-9.62, -4.02, 15.19], [-2.67, 0.97, 15.34], [-9.66, -1.56, 15.6], [-7.63, -2.93, 16.23], [-5.51, 4.26, 16.71], [-6.22, -6.71, 16.67], [-5.35, 6.72, 17.33], [-4.13, 0.13, 17.44], [-3.8, 2.66, 17.41], [-9.62, -3.42, 17.64], [-8.58, -1.09, 17.72], [-7.7, -4.9, 18.0], [-1.92, 1.21, 17.57], [-6.5, -0.01, 18.45], [-10.74, 1.14, 6.84], [-5.06, -1.17, 7.18], [-4.6, -5.05, 7.22], [-3.1, -2.8, 7.28], [-2.55, -0.25, 7.17], [-8.66, 2.25, 7.55], [-7.31, 4.32, 7.63], [-6.52, 1.04, 7.97], [-7.27, 6.81, 8.11], [-5.27, -3.15, 8.59], [-9.49, 4.08, 9.22], [-10.24, 1.5, 9.31], [-3.21, -1.95, 9.58], [-8.12, 0.14, 9.72], [-7.72, 2.65, 9.88], [-7.29, 5.14, 10.09], [-5.93, -1.25, 10.14], [-5.19, -4.8, 10.54], [-5.98, -7.31, 10.63], [-3.92, -0.19, 11.17], [-1.88, -1.56, 11.69], [-8.97, 4.46, 11.72], [-8.2, 0.92, 12.11], [-6.84, 3.05, 12.23], [-6.41, 5.56, 12.4], [-5.99, -0.47, 12.56], [-10.93, 1.66, 12.68], [-3.86, -1.88, 13.07], [-4.64, -4.39, 13.1], [-8.89, 2.77, 13.64], [-6.85, 1.34, 14.2], [-1.35, -1.22, 14.24], [-6.89, 3.85, 14.66], [-5.55, -2.58, 14.78], [-5.14, -0.11, 14.99], [-4.63, -6.09, 15.04], [-3.3, -3.96, 15.21], [-8.84, 1.05, 15.49], [-3.29, -1.48, 15.66], [-7.54, 5.69, 16.24], [-5.55, -4.32, 16.73], [-6.34, 1.78, 16.79], [-5.63, -1.84, 17.2], [-10.49, 0.46, 17.17], [-10.16, 2.91, 17.96], [-3.42, -3.16, 17.53], [-2.01, -1.24, 18.11], [-7.58, 3.97, 18.05], [-8.38, 1.39, 17.91], [-6.22, -8.34, 18.49], [-6.03, 0.5, 31.7], [-8.49, 0.98, 31.68], [-7.43, -0.44, 29.64], [-7.08, 1.93, 29.07], [-8.83, -1.39, 27.47], [-8.48, 0.98, 26.81], [-7.42, -0.45, 24.84], [-7.08, 1.92, 24.77], [-6.06, 0.44, 22.83], [-8.5, 0.97, 22.13], [-7.38, -0.45, 20.62], [-9.92, 0.13, 19.92], [-8.13, 3.35, 31.7], [-4.29, -4.71, 31.68], [-9.53, 2.4, 29.64], [-2.88, -3.76, 29.07], [-10.93, 1.45, 27.47], [-4.28, -4.71, 26.81], [-9.54, 2.4, 24.82], [-2.89, -3.77, 24.78], [-8.14, 3.34, 22.81], [-4.44, -4.58, 21.96], [-9.59, 2.43, 20.62], [-5.77, -5.73, 19.96], [-3.93, -2.34, 31.7], [-6.39, -1.86, 31.68], [-5.33, -3.29, 29.64], [-4.98, -0.92, 29.07], [-6.73, -4.24, 27.47], [-6.38, -1.87, 26.81], [-5.34, -3.28, 24.82], [-4.97, -0.92, 24.78], [-3.89, -2.29, 22.84], [-6.27, -2.0, 21.93], [-5.2, -3.46, 19.15], [-7.65, -2.79, 19.78], [-8.83, -1.39, 31.7], [-11.29, -0.91, 31.68], [-10.24, -2.34, 29.64], [-9.88, 0.03, 29.07], [-5.32, 5.25, 27.47], [-11.28, -0.92, 26.81], [-10.22, -2.34, 24.82], [-9.88, 0.03, 24.78], [-8.76, -1.39, 22.82], [-11.14, -1.04, 21.99], [-10.18, -2.3, 19.7], [-6.34, 6.62, 20.1], [-10.93, 1.45, 31.7], [-7.09, -6.6, 31.68], [-6.04, -8.03, 29.64], [-5.69, -5.66, 29.07], [-1.13, -0.44, 27.47], [-7.09, -6.61, 26.81], [-6.03, -8.03, 24.83], [-5.69, -5.65, 24.77], [-10.95, 1.46, 22.8], [-7.12, -6.6, 22.18], [-6.07, -8.06, 20.74], [-2.25, 0.99, 20.0], [-6.74, -4.24, 31.7], [-9.19, -3.76, 31.68], [-8.14, -5.19, 29.64], [-7.78, -2.81, 29.07], [-3.23, 2.4, 27.47], [-9.19, -3.76, 26.81], [-8.15, -5.17, 24.84], [-7.78, -2.81, 24.78], [-6.82, -4.24, 22.81], [-9.27, -3.6, 21.87], [-8.15, -5.16, 20.6], [-4.3, 3.82, 19.91], [-5.32, 5.25, 31.7], [-7.78, 5.72, 31.68], [-6.73, 4.3, 29.64], [-6.37, 6.67, 29.07], [-8.13, 3.35, 27.47], [-7.77, 5.72, 26.81], [-6.72, 4.29, 24.83], [-6.36, 6.66, 24.79], [-5.32, 5.19, 22.83], [-7.73, 5.69, 22.23], [-6.71, 4.29, 20.62], [-2.86, -3.75, 20.12], [-1.13, -0.44, 31.7], [-3.59, 0.03, 31.68], [-2.53, -1.39, 29.64], [-2.18, 0.98, 29.07], [-3.93, -2.34, 27.47], [-3.58, 0.03, 26.81], [-2.53, -1.38, 24.85], [-2.19, 0.99, 24.78], [-1.12, -0.45, 22.83], [-3.67, 0.17, 21.98], [-2.47, -1.39, 20.73], [-4.82, -1.11, 20.0], [-3.23, 2.4, 31.7], [-5.68, 2.88, 31.68], [-4.63, 1.45, 29.64], [-4.28, 3.82, 29.07], [-6.03, 0.5, 27.47], [-5.68, 2.88, 26.81], [-4.63, 1.46, 24.82], [-4.28, 3.83, 24.79], [-3.21, 2.48, 22.82], [-5.59, 2.74, 21.97], [-4.73, 1.38, 19.49], [-7.13, 1.96, 20.1]], "largest_force_eV_per_A": 0.018}, "notes_on_the_results": {"warnings": ["The joined cell has rearranged, moving an atom of Si in TiSi₂ by 1.5 Å, and another search could end elsewhere.", "Alone, the slab of TiSi₂ has rearranged, moving an atom of Si by 1.4 Å, much as in the joined cell. Its bare levels are that slab's, and the work is measured against it."]}, "run_times": ["structure search with the learned potential PET-MAD and D3 (208 atoms): 808 s on 16 vCPUs (AMD EPYC).", "r²SCAN+rVV10 relaxation of a slab in our DFT code, 7 runs (100 to 208 atoms): 93 to 629 s each on 16 vCPUs (AMD EPYC, Intel Xeon).", "r²SCAN+rVV10 single point of a slab in our DFT code, 3 runs (208 atoms): 290 to 358 s each on 60 vCPUs (AMD EPYC, Intel Xeon).", "r²SCAN+rVV10 single point of a slab in our DFT code, 4 runs (100 to 108 atoms): 105 to 226 s each on 16 vCPUs (AMD EPYC)."]}